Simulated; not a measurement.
{"formula": "CoMn5O12", "space_group": "C2/m", "property": "a calculation that gave no result", "of": {"calculation": "magnetocrystalline anisotropy", "settings": {"functional": "r2SCAN", "self-consistent": false}}, "method": {"name": "magnetocrystalline anisotropy, for the crystal as relaxed in r²SCAN+U+rVV10 (U = 2.3 eV on Co and 1.7 eV on Mn)", "program": "dft"}, "notes": ["The remaining notes are on the crystal's structure and ground state.", "In our tests on oxides, the gap in r²SCAN with a U missed measured ones by 0.5 eV on average, and was about as often too wide as too narrow.", "r²SCAN+U+rVV10 can choose the wrong magnetic order, or give one to a crystal that really has none."], "structure": {"cell": {"a": 4.944, "b": 8.564, "c": 8.955, "beta": 79.4}, "sites": [["Co", "2a", 0, 0, 0], ["Mn", "2d", 0, 0.5, 0.5], ["Mn", "4g", 0, 0.3333, 0], ["Mn", "4h", 0, 0.1667, 0.5], ["O", "4i", 0.2028, 0, 0.3922], ["O", "4i", 0.3663, 0, 0.8933], ["O", "8j", 0.1298, 0.1654, 0.1067], ["O", "8j", 0.2025, 0.3332, 0.3921]], "relaxed_in": "r²SCAN+U+rVV10 (U = 2.3 eV on Co and 1.7 eV on Mn)", "starting_structure": "a calculated one from the Alexandria database"}, "ground_state": {"method": "r²SCAN+U+rVV10", "program": "dft", "energy_above_hull_meV_per_atom": 97, "magnetic_order": "ferromagnetic"}, "notes_on_the_results": {"notes": ["The anisotropy is not settled, since the spins' response to spin–orbit coupling comes out unstable. An unstable response may be the method's fault, or the calculated collinear order may be no minimum."]}, "run_times": {"this_calculation": ["r²SCAN single point with force-theorem magnetic anisotropy, stopped by an error, 3 runs (18 atoms, 75 k-points, spin-polarised): 31 to 73 s each on 16 vCPUs (AMD EPYC), summing to 2.3 min."]}}